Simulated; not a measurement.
{"material": "amorphous SrTiO₃ on monolayer WS₂", "family": "amorphous insulators on monolayer channels", "design": {"channel": "WS2", "host": "Ti", "guest": "Sr", "share": 0.5, "nitrogen": 0}, "what": "one periodic stack of amorphous SrTiO₃ and monolayer WS₂, with two interfaces", "formula": "Sr23Ti23W12H8O73S24", "method": "A stack is periodic, with one perfect trigonal prismatic sheet of 12 formula units between the two faces of a film of the insulator. The film was melted and quenched alone by the learned potential PET-MAD, with every mass set to 25 u, and four hydrogens on each face, which extra anions balance (two H₂O in an oxide). Restraints kept it within 21 Å, the anions apart, and each hydrogen on an anion near its face. That potential, with D3's dispersion, laid the sheet on the film and set the stack's height. Then r²SCAN+rVV10 relaxed its atoms for up to about eight steps at Γ, and r²SCAN at one other k-point lined up the sheet and the film's middle by the potentials at their atoms. The insulator's edges are medians over 6 cells of the glass alone, which PET-MAD quenched and r²SCAN relaxed. They are from PBE0 with 1/ε∞ of exact exchange, in one snapshot of PET-MAD's zero-point and 300 K vibrations. The sheet is cut from the 2H crystal, as r²SCAN+rVV10 relaxes that. Its edges are the free sheet's in HSE06, each moved as spin–orbit coupling moves r²SCAN's. The code is our DFT code, but for the crystal, the spin–orbit shifts and the glass's ε∞, which are VASP's.", "check_against_measurements": {"summary": "This method failed its check, against 20 barriers for holes by photoemission on MoS₂ and WS₂ of one or more layers. A change of insulator was 1.31 eV off (root mean square), where 0.5 was allowed and predicting no change gives 1.28. The values were 1.0 eV off, and the worst, one each of TiO₂ and ZnO, 2.5 eV. Three changes of channel on silica were 0.95 eV off, against 0.57. Six conduction edges by internal photoemission were from 0.4 eV too low to 1.4 eV too high. These figures are from before hydrogen was tethered to the anions in the melt. The channel's gap, which the barrier for electrons subtracts, is unchecked, as are the density, the permittivity and the bonds.", "properties": {}}, "caveats": ["The barriers rest on the dipoles of the film's faces, which the potential and the assumed amount of hydrogen set, and the standard errors leave that out. The potential feels no long-range field, and nothing keeps a film unpolarised. So a stack's barriers are for the film's middle, between faces whose own can differ by 2 eV. An insulator that is grown on a sheet may meet it quite differently, and its screening of the sheet's gap isn't included.", "A stack has a gap if r²SCAN gives it over 0.3 eV at its one k-point. The others are averaged in, and the mean is unsound if they are the majority.", "By our own rule, a cell is partly crystallised if its cations' strongest Bragg peak is over half a perfect crystal's. Glassy ones have 0.15 to 0.4 of it, and some lie between.", "The hybrid's gaps of these glasses can miss those of real films by about 2 eV either way. Silica's is 9.9 eV against a measured 8.9 (Afanas'ev and Stesmans, 2000).", "The quick quench leaves defects in some films, such as molecules of water, or silicon with under four anions."], "this_stack": {"electron_barrier_ev": 3.204, "hole_barrier_ev": 0.453, "r2scan_gap_at_one_k_point_ev": 1.614}, "mean_of_all_stacks": {"electron_barrier_ev": 2.744, "hole_barrier_ev": 0.913, "percent_with_a_gap": 100.0}, "partly_crystallised": false, "strongest_bragg_peak_of_the_cations": 0.212, "closest_pair_across_without_hydrogen": {"atoms": "S–O", "angstrom": 2.98}, "hydrogens_on_no_anion": 0, "oxygens_with_two_or_more_hydrogens": 0, "quench_ps": 14.7, "structure_from_learned_potential": {"lattice_angstrom": [[10.97, 0.0, 0.0], [-5.485, 9.5, 0.0], [0.0, 0.0, 26.068]], "sites_fractional": [["W", 0.1683, 0.6622, 0.0453], ["S", 0.8349, 0.3299, 0.9855], ["S", 0.834, 0.3296, 0.1046], ["W", 0.3351, 0.9973, 0.0446], ["S", 0.0022, 0.6632, 0.9862], ["S", 0.0009, 0.6635, 0.1047], ["W", 0.1686, 0.1632, 0.0446], ["S", 0.8356, 0.8302, 0.9841], ["S", 0.8341, 0.8295, 0.1042], ["W", 0.3345, 0.4976, 0.0439], ["S", 0.001, 0.1634, 0.9859], ["S", 0.0007, 0.1623, 0.1042], ["W", 0.5029, 0.8301, 0.0449], ["S", 0.1675, 0.4972, 0.9846], ["S", 0.1693, 0.4966, 0.1049], ["W", 0.5023, 0.3294, 0.0432], ["S", 0.168, 0.9972, 0.9848], ["S", 0.1681, 0.997, 0.1045], ["W", 0.6678, 0.663, 0.0439], ["S", 0.3336, 0.3297, 0.9838], ["S", 0.3378, 0.3321, 0.1026], ["W", 0.8331, 0.9953, 0.0445], ["S", 0.5011, 0.6636, 0.9842], ["S", 0.5017, 0.6627, 0.1042], ["W", 0.667, 0.1617, 0.0444], ["S", 0.3351, 0.8289, 0.9859], ["S", 0.3353, 0.8307, 0.1047], ["W", 0.834, 0.4963, 0.0447], ["S", 0.5007, 0.1614, 0.984], ["S", 0.5011, 0.1639, 0.1041], ["W", 0.0014, 0.8306, 0.0447], ["S", 0.6692, 0.497, 0.9839], ["S", 0.6671, 0.4961, 0.1037], ["W", 0.0024, 0.3312, 0.045], ["S", 0.6674, 0.9958, 0.9842], ["S", 0.6686, 0.9968, 0.1047], ["O", 0.3011, 0.5005, 0.5297], ["Sr", 0.3798, 0.9043, 0.7162], ["O", 0.5723, 0.3646, 0.7902], ["O", 0.5514, 0.4788, 0.4526], ["O", 0.231, 0.137, 0.4295], ["O", 0.1001, 0.3818, 0.8539], ["O", 0.1169, 0.4939, 0.4523], ["O", 0.7207, 0.0042, 0.6644], ["O", 0.3453, 0.5464, 0.324], ["O", 0.8749, 0.577, 0.8685], ["Ti", 0.2497, 0.3212, 0.5728], ["Ti", 0.0152, 0.0668, 0.3926], ["Sr", 0.4239, 0.921, 0.869], ["O", 0.8334, 0.4162, 0.485], ["Sr", 0.829, 0.1421, 0.4992], ["O", 0.6145, 0.702, 0.64], ["O", 0.4241, 0.4271, 0.6123], ["O", 0.1162, 0.2586, 0.3717], ["O", 0.8002, 0.6879, 0.7656], ["Sr", 0.6733, 0.1903, 0.644], ["O", 0.2085, 0.8039, 0.2945], ["O", 0.5565, 0.2419, 0.4119], ["O", 0.5499, 0.5262, 0.715], ["Ti", 0.4512, 0.9489, 0.4731], ["Ti", 0.3946, 0.2453, 0.6537], ["O", 0.3208, 0.7771, 0.5031], ["O", 0.7012, 0.9153, 0.5608], ["Ti", 0.6943, 0.7, 0.7163], ["Sr", 0.7673, 0.7923, 0.275], ["O", 0.9196, 0.9103, 0.6939], ["Sr", 0.5783, 0.3263, 0.5136], ["O", 0.6927, 0.5722, 0.5567], ["O", 0.179, 0.8347, 0.8841], ["Ti", 0.4676, 0.7002, 0.7987], ["O", 0.0249, 0.2473, 0.2758], ["Ti", 0.0049, 0.1081, 0.233], ["O", 0.9772, 0.4512, 0.7785], ["O", 0.2231, 0.1732, 0.6186], ["O", 0.8699, 0.0453, 0.3561], ["O", 0.8428, 0.1005, 0.8616], ["O", 0.0233, 0.4611, 0.3453], ["O", 0.0212, 0.2031, 0.7672], ["Sr", 0.6176, 0.7275, 0.489], ["O", 0.0392, 0.9108, 0.3783], ["Ti", 0.5079, 0.6593, 0.3551], ["O", 0.0268, 0.6652, 0.4253], ["O", 0.7957, 0.4899, 0.3836], ["Ti", 0.3678, 0.1346, 0.3898], ["O", 0.144, 0.3803, 0.6222], ["Ti", 0.2057, 0.5864, 0.5111], ["O", 0.329, 0.7464, 0.7965], ["O", 0.4256, 0.8129, 0.6313], ["Sr", 0.7773, 0.4539, 0.7307], ["O", 0.4085, 0.0869, 0.6518], ["O", 0.1194, 0.8149, 0.7153], ["O", 0.035, 0.9774, 0.2695], ["O", 0.5852, 0.8317, 0.8432], ["Sr", 0.0856, 0.1624, 0.8731], ["Sr", 0.9556, 0.0767, 0.6235], ["O", 0.781, 0.228, 0.3026], ["O", 0.5031, 0.5598, 0.8241], ["O", 0.6101, 0.1575, 0.8486], ["Sr", 0.1459, 0.057, 0.7573], ["O", 0.7243, 0.5705, 0.2353], ["O", 0.3807, 0.9672, 0.409], ["Sr", 0.3573, 0.5593, 0.6708], ["Sr", 0.2834, 0.916, 0.5835], ["O", 0.0357, 0.8287, 0.6082], ["Ti", 0.9024, 0.7029, 0.3939], ["O", 0.2889, 0.2618, 0.8171], ["Ti", 0.1076, 0.9009, 0.3125], ["O", 0.5817, 0.8239, 0.3229], ["Ti", 0.4176, 0.3991, 0.7806], ["O", 0.9443, 0.722, 0.3172], ["O", 0.2864, 0.0695, 0.3263], ["O", 0.8633, 0.2588, 0.4072], ["O", 0.0118, 0.9218, 0.8384], ["O", 0.2951, 0.4905, 0.76], ["O", 0.3465, 0.2641, 0.7166], ["O", 0.3223, 0.2591, 0.5193], ["O", 0.4221, 0.3312, 0.364], ["O", 0.6482, 0.6052, 0.353], ["Sr", 0.8464, 0.4851, 0.2889], ["Ti", 0.5309, 0.1809, 0.7927], ["Sr", 0.9409, 0.6917, 0.5231], ["O", 0.5825, 0.7819, 0.7405], ["Ti", 0.966, 0.278, 0.3428], ["Sr", 0.6407, 0.0401, 0.3682], ["Ti", 0.978, 0.7911, 0.6718], ["O", 0.3569, 0.0284, 0.7902], ["O", 0.5998, 0.3595, 0.6373], ["Sr", 0.7652, 0.0399, 0.7673], ["O", 0.1363, 0.9427, 0.5156], ["Sr", 0.7504, 0.7116, 0.8538], ["O", 0.073, 0.1874, 0.5419], ["Sr", 0.2337, 0.6786, 0.3743], ["Sr", 0.0786, 0.7074, 0.8039], ["O", 0.6322, 0.1634, 0.7394], ["Ti", 0.9199, 0.4458, 0.4267], ["Sr", 0.283, 0.3214, 0.2931], ["O", 0.0786, 0.5717, 0.56], ["O", 0.9116, 0.4266, 0.6604], ["O", 0.8224, 0.7338, 0.4464], ["Ti", 0.1463, 0.097, 0.4972], ["Ti", 0.1039, 0.387, 0.7859], ["Ti", 0.5963, 0.4345, 0.3941], ["O", 0.6128, 0.9577, 0.4573], ["O", 0.7961, 0.6285, 0.6658], ["O", 0.972, 0.0516, 0.4591], ["Sr", 0.8558, 0.3378, 0.8651], ["O", 0.4408, 0.6654, 0.4185], ["O", 0.1892, 0.2147, 0.2041], ["O", 0.8363, 0.0013, 0.2128], ["Ti", 0.9973, 0.4121, 0.6068], ["Ti", 0.6113, 0.8633, 0.6214], ["O", 0.487, 0.0727, 0.5229], ["O", 0.8622, 0.2493, 0.5821], ["Sr", 0.2969, 0.4019, 0.4373], ["Ti", 0.6317, 0.5389, 0.62], ["H", 0.302, 0.8664, 0.2821], ["H", 0.2293, 0.2192, 0.1709], ["H", 0.7853, 0.1789, 0.2725], ["H", 0.6965, 0.5461, 0.2001], ["H", 0.9219, 0.6141, 0.9008], ["H", 0.1306, 0.7853, 0.9144], ["H", 0.756, 0.023, 0.8743], ["H", 0.0735, 0.9019, 0.86]]}, "structure_after_r2scan": {"lattice_angstrom": [[10.97, 0.0, 0.0], [-5.485, 9.5, 0.0], [0.0, 0.0, 26.068]], "sites_fractional": [["W", 0.1644, 0.6739, 0.0459], ["S", 0.8305, 0.3411, 0.9852], ["S", 0.83, 0.3405, 0.1053], ["W", 0.3309, 0.0081, 0.045], ["S", 0.9974, 0.6742, 0.9866], ["S", 0.9964, 0.6743, 0.1058], ["W", 0.1644, 0.175, 0.0449], ["S", 0.8309, 0.8411, 0.9844], ["S", 0.8296, 0.8408, 0.1053], ["W", 0.3306, 0.5081, 0.0446], ["S", 0.9967, 0.175, 0.9852], ["S", 0.9968, 0.1742, 0.1048], ["W", 0.4987, 0.8415, 0.0457], ["S", 0.1639, 0.5088, 0.9847], ["S", 0.1647, 0.5072, 0.1057], ["W", 0.4971, 0.3409, 0.0438], ["S", 0.1638, 0.0076, 0.9847], ["S", 0.1643, 0.0082, 0.105], ["W", 0.6639, 0.6742, 0.0446], ["S", 0.3299, 0.3415, 0.9838], ["S", 0.3324, 0.3423, 0.1042], ["W", 0.8297, 0.0072, 0.0449], ["S", 0.4973, 0.6751, 0.9846], ["S", 0.4977, 0.6736, 0.1053], ["W", 0.6633, 0.1731, 0.0449], ["S", 0.3318, 0.8404, 0.9861], ["S", 0.3315, 0.8419, 0.1058], ["W", 0.8297, 0.5074, 0.0453], ["S", 0.497, 0.173, 0.9841], ["S", 0.4973, 0.1753, 0.1049], ["W", 0.9968, 0.8415, 0.0453], ["S", 0.6646, 0.5081, 0.9841], ["S", 0.6622, 0.5067, 0.1046], ["W", 0.9981, 0.3421, 0.0451], ["S", 0.6633, 0.007, 0.9845], ["S", 0.6651, 0.0083, 0.1058], ["O", 0.3038, 0.5013, 0.5291], ["Sr", 0.3869, 0.9, 0.7162], ["O", 0.577, 0.3565, 0.7887], ["O", 0.551, 0.4798, 0.4512], ["O", 0.2327, 0.1379, 0.4274], ["O", 0.1005, 0.3802, 0.8569], ["O", 0.1158, 0.4931, 0.4532], ["O", 0.7256, 0.9996, 0.6623], ["O", 0.3445, 0.5487, 0.3217], ["O", 0.874, 0.5665, 0.8698], ["Ti", 0.2525, 0.3198, 0.5724], ["Ti", 0.0184, 0.0689, 0.3909], ["Sr", 0.4196, 0.9118, 0.867], ["O", 0.8327, 0.4174, 0.4847], ["Sr", 0.8296, 0.1403, 0.4978], ["O", 0.6186, 0.6995, 0.6432], ["O", 0.4282, 0.4255, 0.6124], ["O", 0.1175, 0.2607, 0.3696], ["O", 0.8123, 0.6764, 0.7652], ["Sr", 0.6745, 0.1835, 0.6416], ["O", 0.2072, 0.8012, 0.2948], ["O", 0.5582, 0.2449, 0.4106], ["O", 0.5536, 0.5221, 0.7163], ["Ti", 0.4484, 0.9487, 0.4738], ["Ti", 0.3988, 0.2448, 0.6541], ["O", 0.3176, 0.7767, 0.5037], ["O", 0.7056, 0.9069, 0.5601], ["Ti", 0.6999, 0.6934, 0.7189], ["Sr", 0.7677, 0.7924, 0.2757], ["O", 0.9216, 0.9098, 0.6982], ["Sr", 0.5791, 0.3268, 0.5115], ["O", 0.6951, 0.5688, 0.557], ["O", 0.1775, 0.8256, 0.8862], ["Ti", 0.4704, 0.6918, 0.8023], ["O", 0.0227, 0.2495, 0.2735], ["Ti", 0.0015, 0.1071, 0.2334], ["O", 0.9839, 0.4497, 0.7785], ["O", 0.2302, 0.1702, 0.6165], ["O", 0.8715, 0.0466, 0.3548], ["O", 0.8334, 0.0837, 0.8568], ["O", 0.0233, 0.4625, 0.3454], ["O", 0.0367, 0.2067, 0.7713], ["Sr", 0.6148, 0.7246, 0.4875], ["O", 0.0409, 0.9107, 0.3777], ["Ti", 0.5063, 0.6601, 0.3535], ["O", 0.0264, 0.665, 0.4252], ["O", 0.7965, 0.4921, 0.3832], ["Ti", 0.3698, 0.1367, 0.388], ["O", 0.1498, 0.3776, 0.6215], ["Ti", 0.2053, 0.5853, 0.5121], ["O", 0.3336, 0.7418, 0.7951], ["O", 0.4294, 0.81, 0.6313], ["Sr", 0.778, 0.4442, 0.7286], ["O", 0.4118, 0.0853, 0.654], ["O", 0.1256, 0.8127, 0.713], ["O", 0.0324, 0.9787, 0.2698], ["O", 0.5708, 0.8089, 0.8532], ["Sr", 0.0788, 0.1545, 0.8683], ["Sr", 0.9557, 0.0511, 0.6173], ["O", 0.7797, 0.2293, 0.3032], ["O", 0.5116, 0.5516, 0.8251], ["O", 0.601, 0.1527, 0.8534], ["Sr", 0.1561, 0.0545, 0.7564], ["O", 0.7267, 0.5724, 0.2336], ["O", 0.3823, 0.9699, 0.4092], ["Sr", 0.3581, 0.5513, 0.6728], ["Sr", 0.2814, 0.9201, 0.5851], ["O", 0.0296, 0.8421, 0.6092], ["Ti", 0.9028, 0.7042, 0.3937], ["O", 0.2969, 0.2546, 0.8195], ["Ti", 0.1072, 0.9002, 0.3121], ["O", 0.5827, 0.8264, 0.3221], ["Ti", 0.4229, 0.3923, 0.7819], ["O", 0.9419, 0.7222, 0.3164], ["O", 0.2854, 0.0684, 0.3247], ["O", 0.8638, 0.2594, 0.4068], ["O", 0.0153, 0.9143, 0.8371], ["O", 0.3044, 0.4902, 0.7636], ["O", 0.3458, 0.2653, 0.7164], ["O", 0.3246, 0.2613, 0.517], ["O", 0.4219, 0.3312, 0.3622], ["O", 0.6469, 0.6067, 0.3516], ["Sr", 0.8467, 0.4861, 0.2888], ["Ti", 0.5334, 0.1729, 0.7939], ["Sr", 0.9418, 0.6912, 0.5223], ["O", 0.6022, 0.7825, 0.7483], ["Ti", 0.9644, 0.279, 0.3429], ["Sr", 0.6405, 0.04, 0.3686], ["Ti", 0.979, 0.7914, 0.6731], ["O", 0.3584, 0.0208, 0.7896], ["O", 0.6044, 0.3578, 0.6397], ["Sr", 0.7886, 0.0421, 0.7571], ["O", 0.1379, 0.9432, 0.5151], ["Sr", 0.7561, 0.707, 0.8513], ["O", 0.077, 0.1869, 0.5409], ["Sr", 0.2341, 0.68, 0.3753], ["Sr", 0.0777, 0.7043, 0.8021], ["O", 0.6399, 0.1553, 0.7423], ["Ti", 0.9207, 0.4475, 0.4266], ["Sr", 0.2815, 0.3236, 0.2923], ["O", 0.0772, 0.5675, 0.5613], ["O", 0.9105, 0.4109, 0.6608], ["O", 0.8238, 0.7353, 0.4466], ["Ti", 0.1503, 0.0988, 0.4957], ["Ti", 0.1136, 0.3908, 0.7887], ["Ti", 0.5967, 0.4361, 0.3926], ["O", 0.6099, 0.9568, 0.458], ["O", 0.801, 0.6265, 0.6657], ["O", 0.977, 0.0572, 0.4574], ["Sr", 0.8502, 0.3263, 0.86], ["O", 0.4386, 0.6647, 0.4169], ["O", 0.1871, 0.2078, 0.2022], ["O", 0.8348, 0.9985, 0.2104], ["Ti", 0.9991, 0.404, 0.6066], ["Ti", 0.6134, 0.8566, 0.6206], ["O", 0.4854, 0.073, 0.5239], ["O", 0.8648, 0.2432, 0.5804], ["Sr", 0.2962, 0.4023, 0.4367], ["Ti", 0.6348, 0.536, 0.6205], ["H", 0.3018, 0.8641, 0.2832], ["H", 0.2216, 0.1551, 0.1837], ["H", 0.7822, 0.1799, 0.2728], ["H", 0.6825, 0.5394, 0.2009], ["H", 0.9249, 0.6036, 0.9014], ["H", 0.1198, 0.7641, 0.913], ["H", 0.7427, 0.0046, 0.8661], ["H", 0.0771, 0.8984, 0.8601]]}, "definitions": "The barrier for holes is the channel's valence edge less the insulator's, and that for electrons is the insulator's conduction edge less the channel's. By our own rule, the glass's valence edge passes over one filled level for every 20 anions, which in oxides usually puts it 0.2 to 0.7 eV under the highest, and with nitrogen can put it further. Its conduction edge passes over up to as many empty levels that are spread over fewer than ten atoms.", "run_times": ["r²SCAN and HSE06 on the channel in our DFT code, 2 runs (3 to 12 atoms): 22 to 28 s each on 16 vCPUs (AMD EPYC, Intel Xeon).", "melt, quench and vibrations of the glass with PET-MAD, 6 runs (105 atoms): 3,037 to 3,179 s each on 4 vCPUs (AMD EPYC).", "r²SCAN relaxation of the glass in our DFT code, 6 runs (105 atoms): 158 to 1,038 s each on 16 vCPUs (AMD EPYC, Intel Xeon).", "levels of the glass in our DFT code, once with HSE06 and twice with dielectric-dependent PBE0, 6 runs (105 atoms): 430 to 1,844 s each on 16 vCPUs (AMD EPYC, Intel Xeon).", "melt and quench of the film with PET-MAD, 16 runs (127 atoms): 1,414 to 2,764 s each on 4 vCPUs (AMD EPYC, Intel Xeon).", "relaxation of the sheet on the film with PET-MAD and D3, 16 runs (163 atoms): 468 to 763 s each on 4 vCPUs (AMD EPYC).", "r²SCAN+rVV10 relaxation of the stack in our DFT code, 16 runs (163 atoms): 71 to 188 s each on 16 vCPUs (AMD EPYC, Intel Xeon)."]}